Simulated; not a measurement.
{"formula": "RuRhPt", "space_group": "Pmmn", "property": "Bader charges", "method": {"name": "r²SCAN, with Bader's analysis of the density", "program": "our DFT code", "known_error": "In our tests on over 100 crystals, our DFT code's and VASP's mean charges of an element differed by 0.01 e in the median, and by about 0.3 e at most, in perchlorates, where our DFT code's match a calculation with all the electrons."}, "notes": ["A Bader charge is not an oxidation state: in a salt it's usually smaller, and in an alloy it also counts how the atoms share the space.", "Our own script averages the atoms' charges, and gives any maximum of the density on a bond between two like atoms of a non-metal or metalloid to those atoms.", "Electrons between the atoms, as in an electride, count as an atom's unless the density has a maximum there.", "The values leave out spin–orbit coupling."], "structure": {"origin_choice": 2, "cell": {"a": 2.712, "b": 3.825, "c": 8.184}, "sites": [["Ru", "2a", 0.25, 0.25, 0.0746], ["Rh", "2a", 0.25, 0.25, 0.4189], ["Pt", "2a", 0.25, 0.25, 0.7516]], "relaxed_in": "r²SCAN", "starting_structure": "a calculated one from the Alexandria database"}, "values": {"mean_charges_e": {"Ru": 0.25, "Rh": 0.09, "Pt": -0.34}, "mean_basin_volumes_Å3": {"Ru": 13.2, "Rh": 13.6, "Pt": 15.7}}, "ground_state": {"method": "r²SCAN", "program": "our DFT code", "energy_above_hull_meV_per_atom": 28, "magnetic_order": "none"}, "run_times": {"this_property": ["Our DFT code, r²SCAN single point with Bader charges (6 atoms, 1,050 k-points): 33 s on 4 vCPUs (Intel Xeon)."]}}